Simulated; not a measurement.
{"step": "Si2H6* → 2 SiH3*", "face": "CoSi(100)", "about": "Part of a network of reactions for the thermal atomic layer deposition of CoSi on itself. The slab was cut from the crystal at rev-vdW-DF2's lattice (a = 4.419 Å), and is 7.5 Å thick, with its lowest 50% of atoms held and Co and Si outermost. In rev-vdW-DF2 it had the lowest surface energy, by only 1 to 3%, of 29 endings of 6 low-index faces that aren't polar, each in its smallest cell, at chemical potentials midway between those of the film's equilibria with its two neighbouring solids. In rev-vdW-DF2's tests of this slab with Cl, CO and an adatom, a finer k-mesh than the energies' moved an energy of adsorption by up to 0.008 eV (0.5%), a wider cell (where the site was the same) by 0.005 eV (0.3%), and more held layers by 0.01 eV (0.7%), where the percentages are of those energies' mean size. The clean slab has no moment in rev-vdW-DF2, but r²SCAN+rVV10 has a magnetic state that is 20 meV an atom lower, which isn't used.", "method": "Plane-wave PAW DFT in our DFT code. rev-vdW-DF2 made the structures and vibrations, from starts that learned potentials proposed, and r²SCAN+rVV10, optB88-vdW and RPBE are single points on those structures. optB88-vdW is close kin to rev-vdW-DF2, so their agreement shows little, and RPBE has no dispersion, so it binds large fragments too weakly. A star marks what is adsorbed. Each fragment is alone in its cell on a clean face, where a film that grows is crowded and rough. Energies are electronic, with no zero-point energy unless they say so. The slab is Co48Si48, with its lowest 48 atoms held, in a cell of 1.17 nm² by 25 Å, with a dipole correction. Its k-mesh is 2×2 shifted for structures and 3×3 for energies, which are extrapolated from a Gaussian smearing of 0.2 eV. Each energy had a search for lower electronic states. rev-vdW-DF2's also tested for a magnet, and the other methods have spin only where it found one. Wavenumbers are with the slab held still, so by the reduced mass the stretch of a bond to one of its atoms is too low, by up to about half where that atom is much the lighter. Reactants and products are each at their lowest found, and apart, from runs that aren't among those timed here. For a metal complex that any cycle doses, a whole silane, H2, O2, O3 and N2O, that is only among the forms in which it lands from the gas. Free molecules and solids were relaxed in rev-vdW-DF2 too, in cells and meshes of their own, and each method has one cutoff for them and the slab. Atoms count as bonded within 1.22 times the sum of their covalent radii plus 0.1 Å, and hollows of different stacking aren't told apart.", "search": "The learned potential PET-MAD began 18 scans and 40 guesses with the bonds half made, and refined the lowest, which it also tried at 24 other places. Another learned potential climbed from 32 copies of the lowest tops. DFT tried 1 of the lowest paths, and a lower one may exist. Moves between sites and conformers are taken to be faster than the step. One calculator jumped between all these structures, which is the likely cause of any warning on its trajectory's energy.", "known_errors": ["Against 15 barriers of small molecules on Ru, Rh, Ir and NiAl, derived from measurements (three are those of functionals that match molecular beams, one of them RPBE), the mean absolute error was 0.41 eV (46% of the mean size) in rev-vdW-DF2, 0.50 (55%) in r²SCAN+rVV10, 0.35 (39%) in optB88-vdW and 0.16 (18%) in RPBE. On average rev-vdW-DF2 put the 7 from the gas 0.56 eV (77%) too low, the 5 splittings on the surface 0.29 eV (31%) too low and the 3 recombinations 0.28 eV (22%) too high. In rev-vdW-DF2, 29 differences between them of over 0.2 eV (0.87 on average) were 58% off, and 86% had the right sign. So rev-vdW-DF2 missed our pass mark (0.2 eV and 25%, with differences under 50% off and 85% right in sign). RPBE met it. Trends between faces are barely tested. No measured case had a halogen, a precursor or a large ligand, or was on Mo or a silicide.", "A random 162 steps were searched again on PET-MAD alone, about three times as hard and from another seed. In rev-vdW-DF2 its top was over 0.1 eV lower (about 14% of a typical barrier) in 24, and that much higher in 11. Only 10 of the lower ones were converged saddles that lead to the products, and those were at most 0.5 eV lower.", "As a test of the program alone, VASP made r²SCAN+rVV10 single points on the same structures for 1099 steps of smaller fragments without spin. Its barriers differed from our DFT code's by a mean 0.004 eV (0.6% of their mean size), and by at most 0.03."], "outcome": "The top is a saddle that was converged on DFT's forces, with a negative curvature along its mode. DFT relaxations from its two sides gave the structures before and after it. Those could stop at 0.05 eV/Å, so either may be a shelf and no true minimum.", "top_above_the_reactants_eV": {"rev-vdW-DF2": 0.52, "r²SCAN+rVV10": 0.61, "optB88-vdW": 0.49, "RPBE": 0.61, "range": "0.12 eV, 22% of their mean size (0.12 eV without RPBE)"}, "top_above_the_free_molecule_eV": {"rev-vdW-DF2": -1.74, "r²SCAN+rVV10": -2.06, "optB88-vdW": -1.56, "RPBE": -0.72, "range": "1.34 eV, 88% of their mean size (0.50 eV without RPBE)", "signs": "agree"}, "reaction_energy_eV": {"rev-vdW-DF2": -0.26, "r²SCAN+rVV10": -0.35, "optB88-vdW": -0.13, "RPBE": -0.09, "range": "0.26 eV, 125% of their mean size (0.22 eV without RPBE)", "signs": "agree"}, "rates": {"about": "By transition-state theory, at kT/h over the highest in free energy of the top and the two sides, with no tunnelling, diffusion or count of equivalent paths. Where two fragments meet, a constant is per site, and is to be multiplied by both coverages. The adsorbate's atoms vibrate harmonically on a rigid slab, with imaginary modes and those under 50 cm⁻¹ raised to that, which understates the entropy of what is loosely bound.", "°C": [200, 300, 400], "forward": {"rev-vdW-DF2_zero_point_change_to_the_top_eV": 0.0, "rev-vdW-DF2_prefactor_over_the_top_at_300_°C_per_s": "1.8e+12", "log10_rate_constant_per_s": {"rev-vdW-DF2": [6.7, 7.7, 8.4], "r²SCAN+rVV10": [5.8, 6.9, 7.7], "optB88-vdW": [7.0, 7.9, 8.5], "RPBE": [5.7, 6.8, 7.6], "range": [1.3, 1.1, 0.9], "range_without_RPBE": [1.2, 1.0, 0.8]}}, "backward": {"rev-vdW-DF2_zero_point_change_to_the_top_eV": 0.01, "rev-vdW-DF2_prefactor_over_the_top_at_300_°C_per_s": "7.7e+12", "log10_rate_constant_per_s": {"rev-vdW-DF2": [4.5, 6.0, 7.0], "r²SCAN+rVV10": [2.6, 4.4, 5.7], "optB88-vdW": [6.2, 7.4, 8.2], "RPBE": [5.3, 6.6, 7.6], "range": [3.6, 3.0, 2.5], "range_without_RPBE": [3.6, 3.0, 2.5]}}, "from_the_gas": {"about": "Of an ideal gas that is trapped at every collision, and then either leaves or takes this step, on 15 sites a nm².", "collisions_per_site_and_s_at_10_Pa": [10000.0, 9300.0, 8600.0], "log10_chance_per_collision": {"rev-vdW-DF2": [0.0, 0.0, 0.0], "r²SCAN+rVV10": [0.0, 0.0, 0.0], "optB88-vdW": [0.0, 0.0, 0.0], "RPBE": [0.0, 0.0, -0.2], "range": [0.0, 0.0, 0.2], "range_without_RPBE": [0.0, 0.0, 0.0]}}}, "in_rev-vdW-DF2": {"apart": {"Si2H6*": "Si to 1 Co and 1 Si (×2); H to 1 Co (×2)", "SiH3*": "Si to 2 Co and 2 Si; H to 1 Co"}, "along_the_path": {"before": {"eV_against_the_top_on_the_structures_mesh": -0.5, "parting_Si1–Si5_Å": 2.65, "bonded": "Si to 1 Co and 1 Si (×2); H to 1 Co (×2)"}, "top": {"eV_against_the_top_on_the_structures_mesh": 0.0, "parting_Si1–Si5_Å": 3.4, "bonded": "Si to 1 Co and 2 Si; H to 1 Co (×2); Si to 1 Co and 1 Si"}, "after": {"eV_against_the_top_on_the_structures_mesh": -0.15, "parting_Si1–Si5_Å": 3.75, "bonded": "Si to 1 Co and 2 Si; H to 1 Co (×2); Si to 1 Co and 1 Si"}}, "at_the_top": {"bonds_to_the_slab_Å": {"Si1–Co(s)": [2.17], "Si1–Si(s)": [2.76, 2.84], "H2–Co(s)": [1.62], "Si5–Co(s)": [2.3], "Si5–Si(s)": [2.33], "H6–Co(s)": [1.58]}, "own_bonds_Å": {"Si1–H2": 1.67, "Si1–H3": 1.49, "Si1–H4": 1.5, "Si5–H6": 1.67, "Si5–H7": 1.5, "Si5–H8": 1.5}, "bader_charge_e": 0.17, "bader_charges_e": {"Si1": 1.9, "H2": -0.45, "H3": -0.65, "H4": -0.65, "Si5": 1.79, "H6": -0.49, "H7": -0.64, "H8": -0.64}, "work_function_eV": {"clean": 4.79, "with_it": 4.6}, "d_band_centre_of_the_bonded_atoms_when_clean_eV": -1.05, "largest_move_of_a_slab_atom_Å": 0.19, "wavenumbers_cm-1": "170i 93 105 209 280 312 334 363 472 527 554 572 616 664 896 977 1059 1240 1563 1615 2080 2118 2135 2139", "structure_Å": "Si1 0.00 0.00 1.95; H2 0.86 1.39 1.62; H3 0.72 -0.56 3.13; H4 -1.42 0.17 2.41; Si5 2.79 -1.94 1.99; H6 4.33 -2.39 1.55; H7 2.24 -3.08 2.79; H8 3.16 -0.80 2.87; Si(s) -0.96 -0.65 -0.64; Si(s) 1.60 -1.26 0.10; Co(s) 0.65 0.91 0.09; Co(s) 3.91 -2.37 0.03"}}, "doubts": ["Some of these results are doubtful; see the notes after them."], "notes_on_the_results": {"doubts": ["On PET-MAD the molecule broke as it landed in 16 of 40 tries, so it probably also has a faster way to split than this one."]}, "run_times": ["a search for a fragment's poses with the learned potential PET-MAD (104 atoms): 581 s on 16 vCPUs (AMD EPYC).", "a search for a step's saddles with the learned potential PET-MAD (104 atoms): 1,482 s on 16 vCPUs (AMD EPYC).", "rev-vdW-DF2 search for a saddle and its ends in our DFT code, with the learned potential PET-MAD choosing the steps (104 atoms): 594 s on 16 vCPUs (AMD EPYC).", "rev-vdW-DF2 relaxation of a slab in our DFT code (96 atoms): 26 s on 16 vCPUs (AMD EPYC).", "rev-vdW-DF2 single point on a slab in our DFT code, with a search for lower electronic states, 3 runs (96 to 104 atoms): 18 to 623 s each on 16 vCPUs (AMD EPYC).", "r²SCAN+rVV10 single point on a slab in our DFT code, with a search for lower electronic states, 2 runs (96 to 104 atoms): 173 to 229 s each on 16 vCPUs (AMD EPYC).", "optB88-vdW single point on a slab in our DFT code, with a search for lower electronic states, 2 runs (96 to 104 atoms): 42 to 51 s each on 16 vCPUs (AMD EPYC).", "RPBE single point on a slab in our DFT code, with a search for lower electronic states, 2 runs (96 to 104 atoms): 36 to 54 s each on 16 vCPUs (AMD EPYC).", "searches for saddles and their ends with a learned potential, and not DFT (104 atoms): 18 s on one shared H100.", "rev-vdW-DF2 force constants of an adsorbate by finite differences in our DFT code, 2 runs (104 atoms): 434 to 526 s each on 16 vCPUs (AMD EPYC)."]}